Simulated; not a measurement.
{"formula": "BN", "space_group": "P6_3/mmc", "property": "point defect", "of": {"defect": "As on N's site"}, "method": {"name": "DD-RSH-CAM supercell at one k-point, with the atoms relaxed from where r²SCAN+rVV10 left them after a search in PBEsol, and corrected for its size, with r²SCAN+rVV10's changes of energy in a larger supercell of 200 atoms", "program": "VASP 6.6.1, with our DFT code for the band gap and the permittivities, and pydefect 0.10.1 for the correction", "known_error": "This sort of defect wasn't checked systematically, but donors' levels deeper than 0.1 eV were 0.4 eV from measured ones on average, and anion vacancies' 0.2 eV; those tests had no larger supercell and no relaxation in the hybrid. This method failed a later check on impurities of many sorts, though it would have passed without the cases in Ge. It missed 6 of 24 measured levels, and we allowed at most a fifth. With each missed one put at a band edge, it was off by 19% of the gap on average, and a guess of mid-gap by 28%. That leaves out 82 more, which it hadn't settled or hadn't been run for. Of the 17 in hosts other than Ge it missed 3, and was off by 14%, against that guess's 25%."}, "notes": ["Charges from +2 to −2 were calculated, in a supercell of 96 atoms whose images lie 9.9 Å apart. There, at one mean-value k-point, away from Γ, VASP relaxed 14 defect structures with PBEsol, and then, with r²SCAN+rVV10, the best at each charge that the defect held. A relaxation stops, often at its first step in the second functional, once it is predicted to gain under 4 meV more in the first or 8 meV in the second, and that gain is counted. One that runs out of steps may have up to 50 meV left. The size correction (after Kumagai and Oba) uses a static permittivity of 3.2 to 6.3 by axis.", "An electron that might trap itself beside it wasn't sought. Only the nearest neighbours are listed, so longer bonds may be left out.", "The remaining notes are on the crystal's structure and ground state.", "The gap in r²SCAN+rVV10 is typically 20 to 30% too narrow, by our tests."], "caution": "Some of these results are doubtful; see the notes after them.", "structure": {"cell": {"a": 2.501, "c": 6.526}, "sites": [["B", "2c", "1/3", "2/3", 0.25], ["N", "2d", "1/3", "2/3", 0.75]], "relaxed_in": "r²SCAN+rVV10", "starting_structure": "a measured one from the Crystallography Open Database"}, "values": {"host_band_gap_eV": 6.74, "stable_charges": [2, 1, 0, -1, -2], "further_charges_may_be_stable": true, "transition_levels": [{"charges": "+2/+1", "above_valence_band_eV": 0.46, "below_conduction_band_eV": 6.28}, {"charges": "+1/0", "above_valence_band_eV": 1.21, "below_conduction_band_eV": 5.52}, {"charges": "0/-1", "above_valence_band_eV": 5.8, "below_conduction_band_eV": 0.93}, {"charges": "-1/-2", "above_valence_band_eV": 6.4, "below_conduction_band_eV": 0.34}], "capture_of_a_carrier": {"charge_before": 1, "captures": "electron", "zero_phonon_line_eV": 5.52, "relaxation_energy_eV": 0.58, "mean_phonon_energy_meV": 111, "huang_rhys_factor": null, "classical_barrier_to_nonradiative_capture_eV": null, "emission_peak_if_radiative_eV": 4.94, "emission_width_at_300_K_eV": 0.61}}, "ground_state": {"method": "r²SCAN+rVV10", "program": "our DFT code", "energy_above_hull_meV_per_atom": 0, "magnetic_order": "none"}, "notes_on_the_results": {"notes": ["VASP then relaxed the perfect cell and six of the defect's structures in DD-RSH-CAM, on the same lattice but without dispersion forces. The perfect cell's atoms hardly moved. The valence-band top is the perfect cell's highest level, moved by r²SCAN's step from its k-point to the true top, and the gap of 6.7 eV is DD-RSH-CAM's by our DFT code. DD-RSH-CAM's share of exact exchange falls from 100% at short range to 26% at long range, which is the inverse of the crystal's electronic permittivity, and is half way between at 0.3 Å.", "With r²SCAN+rVV10, VASP also relaxed the states that are stable or nearly so in a larger supercell, of 200 atoms whose images lie 12.5 Å apart, and corrected them likewise. That changed their energies by +0.13 eV at +2, −0.08 eV at +1, −0.12 eV at 0, −0.14 eV at −1 and −0.22 eV at −2. Left free in that cell, the defect and its images dragged whole layers along, by 0.4 Å at a charge of +2, as one defect in a large crystal couldn't. So that change is from a second relaxation, with the mean position of each layer's distant atoms held in its plane, which ended 0.41 eV higher. In a large crystal the layers' shear near the defect might regain part of that. In the first supercell the layers slid too, at a charge of +2, so the change there includes undoing that, and any structure that is described for such a charge has that slide. DD-RSH-CAM wasn't run in that cell, and its energies at those charges are given the same changes.", "As the Fermi level rises through the gap, the defect's charge goes from +2 to +1, then 0, then −1, then −2. (+2/+1) lies 0.46 eV above the valence-band top and 6.28 eV below the conduction-band bottom. (+1/0) lies 1.21 eV above the valence-band top and 5.52 eV below the conduction-band bottom. (0/−1) lies 5.80 eV above the valence-band top and 0.93 eV below the conduction-band bottom. (−1/−2) lies 6.40 eV above the valence-band top and 0.34 eV below the conduction-band bottom.", "Counting from the valence-band top, the study from r²SCAN+rVV10's energies, in HSE06's gap of 5.5 eV, has (+1/0) at 0.80 eV; (0/−1) at 4.94 eV. That puts (+1/0) 4.72 eV and (0/−1) 0.58 eV below HSE06's conduction-band bottom. That study's energy at a charge of +1 isn't plain r²SCAN's, whose self-interaction tends to spread a carrier. The trapped hole's energy is taken from its orbital, as calculated in the same structure without that carrier.", "At a charge of 0, it has 3 B at 1.89 Å, where N had 3 B at 1.44 Å, and lies 1.0 Å off the site. At a charge of −1, with one unpaired electron and 55% of the atoms' spin on four B, it has 4 B at 1.93 to 2.20 Å, where N had 3 B at 1.44 Å, and lies 1.2 Å off the site. At a charge of +1, with one unpaired electron and 47% of the atoms' spin on one As, it has 3 B at 1.91 Å, where N had 3 B at 1.44 Å, and lies 1.1 Å off the site. At a charge of −2, it has 4 B at 1.95 to 2.07 Å, where N had 3 B at 1.44 Å, and lies 1.3 Å off the site. At a charge of +2, it has 3 B at 1.92 to 1.95 Å and 1 N at 1.97 Å, where N had 3 B at 1.44 Å, and lies 1.3 Å off the site.", "The defect's own relaxation in DD-RSH-CAM gained 0.07 eV at +2, 0.07 eV at +1, 0.06 eV at 0, 0.06 eV at −1 and 0.06 eV at −2. With self-interaction taken out, the study in r²SCAN traps a hole 0.80 eV from the valence-band top, at a charge of +1. Methods can differ by half an eV or more on such a carrier, even on one structure.", "At a charge of +1 the defect can capture an electron from the conduction-band bottom, which frees 5.52 eV. The atoms then move, by 1.9 amu^½ Å in mass-weighted distance, and give 0.58 eV to phonons, so the emission peaks at 4.94 eV. Of that relaxation, 0.13 eV is the correction for the cell's size, mostly for the ions' polarisation beyond it. The motion and its forces are only those within the cell. By the forces that set off that motion, the phonons' mean energy is 111 meV. That makes the band 0.60 eV wide at half its height in the cold, and 0.61 eV at 300 K. The classical barrier to capture and the Huang–Rhys factor are too sensitive to the small forces that were left on the initial structure to be given. Any error in DD-RSH-CAM's gap passes into these energies. Stiff modes rule the phonons' mean energy, and far softer ones the atoms' motion, so a Huang–Rhys factor made from that energy couldn't be trusted. This hybrid's light wasn't checked against measurement.", "At a charge of −2 at least one starting structure didn't settle, or rearranged the whole cell, and is left out.", "The functionals r²SCAN+rVV10, HSE06 and DD-RSH-CAM agree that this defect can turn positive (a donor level) or negative (an acceptor level), but not on its charges: in r²SCAN+rVV10 and HSE06 it is stable at a charge of +1, 0 and −1; in DD-RSH-CAM at +2, +1, 0, −1 and −2. A level counts here however deep it is, and needn't dope the crystal. Further charges may be stable in each. Of the levels that can be compared, (+1/0) differs most: r²SCAN+rVV10, HSE06 and DD-RSH-CAM put it 14%, 11% and 18% of the way up their gaps, and differ by 7% of the gap. These results aren't independent: each hybrid starts from r²SCAN+rVV10's structures and spins and tries no other charge, and r²SCAN+rVV10 takes HSE06's band edges."]}, "run_times": {"this_property": ["Our DFT code, r²SCAN DFPT permittivity and Born charges with their ground state (4 atoms, 324 k-points, further k-points of its own for the field's response): 16 s on 4 vCPUs (Intel Xeon).", "Our DFT code, RPA@r²SCAN dielectric matrix at one q-point with its ground state (4 atoms, 18 k-points, 317 empty bands, 150 eV screening cutoff): 2 s on 4 vCPUs (AMD EPYC).", "Our DFT code, DD-RSH-CAM single point (4 atoms, 192 k-points): 3 s on 16 vCPUs (AMD EPYC).", "Our DFT code, DD-RSH-CAM's screened stand-in single point with band energies (4 atoms, 192 k-points, bands at 6 k-points): 11 s on 16 vCPUs (AMD EPYC).", "Our DFT code, r²SCAN single point, 2 runs (4 atoms): 3 s (324 k-points) and 7 s (1,350 k-points) on 4 vCPUs.", "Our DFT code, r²SCAN single point with band energies, 4 runs (4 atoms): from 2 s (720 k-points, bands at 4 k-points) to 4 s (324 k-points, bands at 140 k-points) on 4 vCPUs, summing to 12 s.", "Our DFT code, HSE06 single point with band energies (4 atoms, 192 k-points, bands at 6 k-points): 12 s on 16 vCPUs (AMD EPYC).", "Our DFT code, r²SCAN DFPT Γ-point phonons, permittivity and Born charges with their ground state (4 atoms, 324 k-points, further k-points of its own for the field's response): 8 s on 4 vCPUs (Intel Xeon 6975P-C).", "pydefect, finite-size charge corrections, 31 runs: 2 to 7 s each on 4 vCPUs, summing to 78 s.", "Its runs, timed or not, include those on the perfect crystal, and the semilocal search for the defect's structures."]}}